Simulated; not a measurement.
{"formula": "Ca2CrNbO6", "space_group": "I4/m", "property": "Bader charges", "method": {"name": "r²SCAN+U (U = 1 eV on Cr), with Bader's analysis of the density", "program": "our DFT code", "known_error": "In our tests on over 100 crystals, our DFT code's and VASP's mean charges of an element differed by 0.01 e in the median, and by about 0.3 e at most, in perchlorates, where our DFT code's match a calculation with all the electrons."}, "notes": ["A Bader charge is not an oxidation state: in a salt it's usually smaller, and in an alloy it also counts how the atoms share the space.", "Our own script averages the atoms' charges, and gives any maximum of the density on a bond between two like atoms of a non-metal or metalloid to those atoms.", "The remaining notes are on the crystal's structure and ground state.", "In our tests on oxides, the gap in r²SCAN with a U missed measured ones by 0.5 eV on average, and was about as often too wide as too narrow.", "r²SCAN+U can choose the wrong magnetic order, or give one to a crystal that really has none."], "values": {"mean_charges_e": {"Ca": 1.62, "Cr": 1.91, "Nb": 2.83, "O": -1.33}, "mean_basin_volumes_Å3": {"Ca": 11.8, "Cr": 7.4, "Nb": 8.6, "O": 12.6}}, "structure": {"cell": {"a": 5.422, "c": 7.849}, "sites": [["Ca", "4d", 0, 0.5, 0.25], ["Cr", "2a", 0, 0, 0], ["Nb", "2b", 0, 0, 0.5], ["O", "4e", 0, 0, 0.2493], ["O", "8h", 0.1882, 0.3115, 0]], "relaxed_in": "r²SCAN+U (U = 1 eV on Cr)", "starting_structure": "a calculated one from the Open Quantum Materials Database"}, "ground_state": {"method": "r²SCAN+U", "program": "our DFT code", "energy_above_hull_meV_per_atom": 27, "magnetic_order": "antiferromagnetic"}, "notes_on_the_results": {"notes": ["The remaining notes are on the crystal's structure and ground state.", "The crystal lies 27 meV per atom above another structure of this formula, one from our own calculations in space group P2_1/c."]}, "run_times": {"this_property": ["Our DFT code, r²SCAN+U single point with Bader charges (20 atoms, 200 k-points, spin-polarised): 30 s on 16 vCPUs (AMD EPYC)."]}}